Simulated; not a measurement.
{"formula": "Ca2LaVN4", "space_group": "Pmn2_1", "property": "second-order optical susceptibility", "method": {"name": "r²SCAN perturbation theory to third order, for the electrons at low frequency with the ions held", "program": "The DFT code, with our own scripts for the figures over directions", "known_error": "In our tests on 17 crystals with gaps over 1.5 eV in r²SCAN, a main entry was typically 15% from the one measured with infrared light and at worst 3 times it, in NaNO₂, and small entries were far rougher."}, "notes": ["The response has local fields but no excitons, and keeps r²SCAN's own gap, which is about 2.1 eV on its k-mesh, though a mesh can miss the band edges.", "d is half of χ⁽²⁾, in Voigt's notation with x, y and z along a, b and c. Symmetry, and Kleinman's at low frequency, gives the entries that aren't listed, and all change sign in the inverted crystal.", "A powder's d is Kurtz and Perry's root mean square over orientations, which ignores phase matching. The largest d is a size, without its sign.", "Miller's ratio is the powder's d over the cube of the mean linear susceptibility.", "The remaining notes are on the crystal's structure and ground state.", "The gap in r²SCAN is typically 20 to 30% too narrow, by our tests."], "structure": {"cell": {"a": 7.384, "b": 6.689, "c": 5.369}, "sites": [["Ca", "4b", 0.2435, 0.1618, 0], ["La", "2a", 0, 0.3708, 0.498], ["V", "2a", 0, 0.6851, 0.0347], ["N", "2a", 0, 0.4117, 0.979], ["N", "2a", 0, 0.6952, 0.3654], ["N", "4b", 0.2119, 0.8107, 0.9446]], "relaxed_in": "r²SCAN", "starting_structure": "a calculated one from the Alexandria database"}, "values": {"powder_d_pm_per_V": 8.11, "largest_d_with_pump_and_harmonic_polarised_alike_pm_per_V": 14.0, "light_polarised_for_that_d": "along c", "d_pm_per_V": {"d33": 14.0, "d31": -9.1, "d32": -5.99}, "refractive_indices_for_light_polarised": {"along a": 2.495, "along b": 2.33, "along c": 2.405}, "miller_ratio_pm_per_V": 0.073}, "ground_state": {"method": "r²SCAN", "program": "dft", "energy_above_hull_meV_per_atom": 54, "magnetic_order": "none"}, "run_times": {"this_property": ["r²SCAN DFPT Raman tensors and χ⁽²⁾ with their ground state (16 atoms, 60 k-points, further k-points of its own for the field's response): 2.2 min on 16 vCPUs (AMD EPYC)."]}}